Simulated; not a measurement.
{"formula": "AgTe", "space_group": "Pnma", "property": "an insulator's band gap by Slater's half-occupation idea, a semilocal stand-in for GW", "method": {"name": "the DFT-1/2 method, starting from the crystal as relaxed in r²SCAN+rVV10", "program": "VASP 6.6.1; Quantum ESPRESSO 7.5 for the free atoms' tabulated potentials", "run_in": "PBEsol-1/2", "in_general": "Ferreira, Marques and Teles's method (2008) adds to PBEsol the change in an atom's potential on losing half an electron, cut off to give the widest gap. It is self-consistent, without spin–orbit coupling. Against Tran and Blaha's measured gaps (2017), ours average 0.3 eV too wide for 32 semiconductors (at worst 1.0), and too narrow for five wide-gap oxides (0.5), seven wide-gap halides (1.0), and copper(I) oxide and halides (0.9). Quantum ESPRESSO's atomic code gives that change in the potential, and VASP the levels. Our own scripts trim the change, add it to the PAW data, choose the shells and radii, and find the band edges.", "caveats": ["Its base functional and its rule for d shells were kept here partly because the alternatives overshot measured gaps further, and this crystal may have been among those compared."]}, "caution": "Some of these results are doubtful; see the notes after them.", "values": {"band_gap_in_PBEsol-1/2_in_eV": 0.52, "excess_of_the_least_direct_gap_over_the_band_gap_in_PBEsol-1/2_in_eV": 0.03}, "structure": {"cell": {"a": 19.889, "b": 8.942, "c": 4.656}, "sites": [["Ag", "4c", 0.0579, 0.25, 0.2106], ["Ag", "4c", 0.3457, 0.25, 0.2152], ["Ag", "8d", 0.0688, 0.0039, 0.6088], ["Te", "4c", 0.2402, 0.25, 0.8106], ["Te", "4c", 0.4747, 0.25, 0.7989], ["Te", "8d", 0.1586, 0.0227, 0.069]], "relaxed_in": "r²SCAN+rVV10", "starting_structure": "a measured one from the Crystallography Open Database"}, "notes_on_the_results": {"notes": ["Band gap in PBEsol-1/2, by VASP, on the structure that r²SCAN+rVV10 gave: 0.52 eV, indirect, from a point near k = (0, 0, 0.11) to Γ. At their nearest, the two edges' k-points lie 0.15 Å⁻¹ apart. The least direct gap is 0.55 eV, at Γ. Here k is in the reciprocal axes of the conventional cell.", "In plain PBEsol, the valence top's projection on the atoms' orbitals is 60% Te p and 34% Ag d. Half an electron was taken from Ag 4d. A quarter of an electron was taken from Te 5p, since its atoms are bonded to corrected atoms and share the hole with them.", "The radii were scanned on a coarser k-mesh, where plain PBEsol gives a gap of 0.31 eV. Each shell was scanned with the other kept shells corrected. With Te 5p's potential cut off at 1.75, 2.05 and 2.40 Å, the gap is 0.48, 0.52 and 0.48 eV, against 0.43 without it, so 2.04 Å was taken, at the peak of a curve through those. With Ag 4d's potential cut off at 0.99, 1.16 and 1.36 Å, the gap is 0.50, 0.52 and 0.50 eV, against 0.35 without it, so 1.16 Å was taken.", "With the correction, the projection is 70% Te p and 25% Ag d at the valence top, and 59% Te p, 20% Te s and 13% Ag d at the conduction bottom. Both edges have much Te p in them. The correction lowers all of a shell's orbitals alike, so the method is unreliable for such a gap.", "Band gap in r²SCAN+rVV10 itself, by our DFT code in the ground state: 0.54 eV, indirect, from a point near k = (0, 0, 0.11) to Γ."], "on_the_method": {"caveats": ["With the correction, the projection is 70% Te p and 25% Ag d at the valence top, and 59% Te p, 20% Te s and 13% Ag d at the conduction bottom. Both edges have much Te p in them. The correction lowers all of a shell's orbitals alike, so the method is unreliable for such a gap."]}}, "run_times": {"this_calculation": ["VASP, PBEsol-1/2 ground state and band-edge search, with the coarser runs that choose the correction (32 atoms, 30 k-points): 82 min on 16 vCPUs (AMD EPYC)."]}}